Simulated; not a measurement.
{"formula": "Sr5TeSe4", "space_group": "I4/m", "property": "phonon spectrum", "method": {"name": "harmonic phonons by finite displacements in r²SCAN+rVV10", "program": "The DFT code for the forces and phonopy 4.13 for the interpolation, with our own scripts for the force constants and sums", "known_error": "In our tests of r²SCAN on insulators without moments, the highest optical frequency at Γ, without any longitudinal shift, was typically 1.3% from the measured one (91 crystals) and the entropy at 298 K 1.2% (62), with nine in ten within about 6 and 4%, but one soft polar mode was 30% too low."}, "notes": ["The force constants are from frozen waves at 4 distinct wavevectors, on a superlattice that is at least 12 Å across.", "The LO–TO splitting is from Born charges and ε∞ found by perturbation theory with r²SCAN.", "The optical frequencies at Γ are without the shift of the longitudinal modes.", "The sums over the modes are given whether or not the crystal survives to each temperature, and leave out anharmonicity and thermal expansion.", "An instability between the calculated wavevectors could be missed, as could a weak one to a uniform strain.", "The Debye temperature is that of a Debye spectrum with the same mean frequency, and can lie far from the usual one, which rests on the sound waves.", "The dispersion's lines are in the reciprocal axes of the conventional cell, and run from Γ up to the wave that doubles the primitive cell. A point with * is interpolated, which is least sure for the lowest branches, and can make a real mode imaginary. At ζ = 0 the longitudinal modes have their shift for that direction.", "Wavevectors q are in the reciprocal axes of the conventional cell. After ≡ comes the shortest equivalent one.", "The values leave out spin–orbit coupling.", "The remaining notes are on the crystal's structure and ground state.", "The gap in r²SCAN+rVV10 is typically 20 to 30% too narrow, by our tests.", "With spin–orbit coupling a gap in r²SCAN+rVV10 is usually too narrow, so it needn't be nearer the real one than the gap without."], "values": {"has_imaginary_modes": false, "highest_frequency_cm-1": 200, "optical_frequencies_at_gamma_cm-1": [66, 82, 82, 84, 87, 87, 100, 104, 104, 104, 111, 112, 125, 127, 127, 132, 132, 132, 135, 136, 136, 136, 150, 150, 152, 152, 173], "highest_longitudinal_frequency_at_gamma_cm-1": 200, "frequencies_at_zone_boundary_cm-1": {"q = (1/2, 1/2, 0)": [45, 48, 58, 61, 64, 64, 82, 86, 92, 92, 94, 97, 98, 112, 119, 122, 124, 126, 127, 128, 132, 134, 136, 143, 145, 149, 153, 173, 174, 184], "q = (0, 0, 1) ≡ (1, 0, 0)": [51, 61, 61, 62, 62, 62, 69, 69, 73, 73, 102, 114, 114, 122, 123, 123, 123, 128, 128, 128, 133, 135, 137, 138, 138, 159, 159, 161, 161, 173], "q = (1/2, 0, 1/2)": [60, 64, 74, 78, 81, 88, 92, 93, 101, 105, 107, 109, 111, 111, 114, 118, 119, 122, 126, 129, 135, 140, 142, 146, 146, 149, 155, 165, 166, 178]}, "dispersion_cm-1": {"(ζ, 0, 0)": {"ζ = 0": [0, 0, 0, 66, 82, 82, 84, 87, 88, 100, 104, 104, 105, 111, 111, 125, 127, 132, 132, 132, 132, 135, 135, 136, 141, 150, 152, 152, 173, 200], "ζ = 1/2*": [34, 39, 57, 62, 71, 72, 75, 77, 90, 93, 96, 99, 104, 111, 122, 125, 126, 129, 130, 130, 132, 133, 135, 140, 148, 149, 152, 161, 173, 188], "ζ = 1": [51, 61, 61, 62, 62, 62, 69, 69, 73, 73, 102, 114, 114, 122, 123, 123, 123, 128, 128, 128, 133, 135, 137, 138, 138, 159, 159, 161, 161, 173]}, "(ζ, ζ, 0)": {"ζ = 0": [0, 0, 0, 66, 82, 82, 84, 87, 88, 100, 104, 104, 105, 111, 111, 125, 127, 132, 132, 132, 132, 135, 135, 136, 141, 150, 152, 152, 173, 200], "ζ = 1/4*": [25, 32, 51, 60, 71, 76, 81, 84, 87, 91, 92, 101, 113, 117, 121, 124, 126, 126, 128, 130, 132, 133, 134, 141, 143, 150, 152, 160, 173, 195], "ζ = 1/2": [45, 48, 58, 61, 64, 64, 82, 86, 92, 92, 94, 97, 98, 112, 119, 122, 124, 126, 127, 128, 132, 134, 136, 143, 145, 149, 153, 173, 174, 184]}, "(0, 0, ζ)": {"ζ = 0": [0, 0, 0, 66, 82, 82, 84, 87, 87, 100, 104, 104, 104, 111, 111, 127, 127, 132, 132, 132, 135, 135, 136, 136, 150, 150, 152, 152, 161, 200], "ζ = 1/2*": [44, 44, 79, 79, 86, 90, 92, 92, 100, 102, 109, 110, 110, 114, 117, 122, 122, 127, 131, 131, 134, 140, 142, 142, 147, 157, 158, 159, 159, 170], "ζ = 1": [51, 61, 61, 62, 62, 62, 69, 69, 73, 73, 102, 114, 114, 122, 123, 123, 123, 128, 128, 128, 133, 135, 137, 138, 138, 159, 159, 161, 161, 173]}}, "density_of_states": {"bin_width_cm-1": 20, "percent_of_modes": [0, 1, 5, 12, 16, 17, 23, 16, 6, 2, 0]}, "mean_frequency_cm-1": 115, "mean_frequency_by_element_cm-1": {"Sr": 114, "Te": 102, "Se": 118}, "debye_temperature_of_the_mean_frequency_K": 220, "widest_gap_cm-1": 0, "zero_point_energy_meV_per_atom": 21.3, "vibrational_free_energy_meV_per_atom": {"50 K": 20, "100 K": 15, "200 K": -11, "298 K": -49, "600 K": -208, "1000 K": -480}, "vibrational_entropy_J_per_K_mol_atoms": {"50 K": 5.6, "100 K": 16.6, "200 K": 31.9, "298 K": 41.4, "600 K": 58.6, "1000 K": 71.3}, "isochoric_heat_capacity_J_per_K_mol_atoms": {"50 K": 11.3, "100 K": 19.8, "200 K": 23.5, "298 K": 24.3, "600 K": 24.8, "1000 K": 24.9}, "isochoric_specific_heat_at_298_K_J_per_g_K": 0.275, "mean_on_site_force_constant_N_per_m": {"Sr": 74, "Te": 89, "Se": 70}, "rms_displacement_along_one_axis_at_298_K_Å": {"Sr": 0.101, "Te": 0.096, "Se": 0.099}, "rms_displacement_along_one_axis_at_0_K_Å": {"Sr": 0.044, "Te": 0.039, "Se": 0.045}, "rms_displacement_by_axis_at_298_K_Å": {"Sr": {"c": 0.101, "perpendicular to c": 0.101}, "Te": {"c": 0.091, "perpendicular to c": 0.099}, "Se": {"c": 0.101, "perpendicular to c": 0.098}}}, "structure": {"cell": {"a": 10.001, "c": 6.344}, "sites": [["Sr", "2a", 0, 0, 0], ["Sr", "8h", 0.1907, 0.3953, 0], ["Te", "2b", 0, 0, 0.5], ["Se", "8h", 0.1025, 0.6991, 0]], "relaxed_in": "r²SCAN+rVV10", "starting_structure": "a calculated one from the Alexandria database"}, "ground_state": {"method": "r²SCAN+rVV10", "program": "dft", "energy_above_hull_meV_per_atom": 18, "magnetic_order": "none"}, "notes_on_the_results": {"notes": ["The zone's boundary is listed only where a wave doubles the cell. The softest mode there has 43% of its kinetic energy on Sr, 41% on Te and 17% on Se, and moves the atoms mostly along c.", "The spectrum has no gap wider than 6 cm⁻¹."]}, "run_times": {"this_property": ["r²SCAN+rVV10 single point, 46 runs: from 13 s (10 atoms, 128 k-points) to 38 s (20 atoms, 64 k-points) on 16 vCPUs (AMD EPYC), summing to 20 min.", "r²SCAN DFPT permittivity and Born charges with their ground state (10 atoms, 45 k-points, further k-points of its own for the field's response): 23 s on 16 vCPUs (AMD EPYC).", "phonopy, phonon spectrum and thermal properties from given force constants (10 atoms): 3 s on 4 vCPUs (AMD EPYC).", "phonopy, phonon density of states from given force constants (10 atoms): 2 s on 4 vCPUs (AMD EPYC).", "phonopy, phonon dispersion from given force constants (10 atoms): 2 s on 4 vCPUs (AMD EPYC).", "Together these used 5.5 vCPU-hours."]}}